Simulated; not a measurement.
{"formula": "LiFe6Ge4", "space_group": "R-3m", "property": "relaxed structure and formation energy", "method": {"name": "r²SCAN", "program": "dft", "known_error": "On magnetic metals in our tests, it missed measured formation enthalpies by 0.08 eV per atom and volumes by 2% on average. Its competing phases and elements may have used one too. Put on one zero, their energies agreed within 0.13 meV per atom in nine of ten, but about one magnetic run in fifty ended in another state."}, "notes": ["A learned potential took the relaxation's first steps, and DFT finished it. No distortion of lower symmetry was looked for, except any that an order of spins or orbitals brings, so the crystal may be unstable against one.", "The hull is built from a list of measured and predicted phases of these elements, in the same method. Most of those were relaxed by a learned potential and then loosely by DFT, which in a few left the potential's cell as it was.", "In our tests the cohesive energies of 22 transition metals missed by 0.4 eV per atom on average, and a compound carries its elements' errors in proportion.", "The states at the Fermi level are averaged over about 0.1 eV.", "A label such as Ge1 counts that element's sites, in the structure's order.", "The formation energy is relative to bcc Li, ferromagnetic bcc Fe and diamond Ge.", "r²SCAN puts the magnetic metals Cr, Fe and Co too low in energy beside many of their compounds, so one that has been made can seem unstable, most of all where that element is among its competing phases. In our tests, the formation energies of CoSb, Co₂P, Zr₂Co, HfCo₂, FeGe, FeSi and Cr₃Si lay about 0.1 to 0.2 eV per atom above measured ones, but those of Pt's alloys with Cr or Fe (CrPt₃, FePt, FePt₃ and Fe₃Pt) lay about as far below.", "r²SCAN can give a metal moments that are too large, or that the real one lacks, and can choose the wrong order."], "structure": {"cell": {"a": 5.043, "c": 19.687}, "sites": [["Li", "3a", 0, 0, 0], ["Fe", "18h", 0.1698, 0.8302, 0.2298], ["Ge", "6c", 0, 0, 0.1269], ["Ge", "6c", 0, 0, 0.3328]], "relaxed_in": "r²SCAN", "before_relaxation": {"source": "a measured one from the Crystallography Open Database", "space_group": "R-3m", "cell": {"a": 5.045, "c": 19.66}, "sites": [["Li", "3a", 0, 0, 0], ["Fe", "18h", 0.1667, 0.8333, 0.2303], ["Ge", "6c", 0, 0, 0.126], ["Ge", "6c", 0, 0, 0.333]]}}, "values": {"formation_energy_eV_per_atom": -0.111, "energy_above_hull_meV_per_atom": 0, "cohesive_energy_eV_per_atom": 4.21, "band_gap_eV": 0.0, "states_at_fermi_level_per_eV_per_atom": 0.34, "unenhanced_sommerfeld_coefficient_mJ_per_K2_per_mol_of_atoms": 0.79, "density_g_per_cm3": 7.27, "volume_Å3_per_atom": 13.14, "magnetic_order": "antiferromagnetic", "kind_of_order_is_decided_in_this_method": true, "net_moment_μB_per_formula_unit": 0.0, "dimensions_of_bonding": 3, "is_polar": false, "nearest_neighbours_Å": {"Fe–Fe": 2.47, "Fe–Ge": 2.5, "Li–Ge": 2.5}, "neighbours": {"Li": "8 Ge (2 at 2.50 and 6 at 2.91 Å, the nearest two 180° apart)", "Fe": "6 Fe (2 at 2.47, 2 at 2.57 and 2 at 2.87 Å) and 5 Ge (1 at 2.50, 2 at 2.51 and 2 at 2.56 Å)", "Ge1": "1 Li at 2.50 Å and 9 Fe (3 at 2.51 and 6 at 2.56 Å)", "Ge2": "6 Fe (3 at 2.50 and 3 at 2.51 Å), 3 Li at 2.91 Å and 3 Ge at 2.91 Å"}, "shortest_distances_of_other_pairs_Å": {"Li–Fe": 3.24}, "lowest_mixture_of_other_formulas": [{"formula": "Fe3Ge", "space_group": "Pm-3m", "share_of_atoms": 0.485, "formation_energy_eV_per_atom": -0.075, "structure_is_from": "the Materials Project"}, {"formula": "LiFe6Ge6", "space_group": "P6/mmm", "share_of_atoms": 0.394, "formation_energy_eV_per_atom": -0.097, "structure_is_from": "the Materials Project"}, {"formula": "LiGe", "space_group": "I4_1/a", "share_of_atoms": 0.121, "formation_energy_eV_per_atom": -0.302, "structure_is_from": "the Materials Project"}], "energy_above_that_mixture_meV_per_atom": 0}, "measured": ["Measured at an unlisted temperature: a = 5.045 Å and c = 19.660 Å (Zeitschrift für Kristallographie 193, 217, 1990; COD 8104029). The relaxed volume is 0.1% larger. In the measured cell, the relaxed fractional coordinates put every atom within 0.03 Å of its measured place.", "Measured on Fe6Ge4Li (monoclinic, C2/m): density 7.1 g/cm³ (directly measured, not X-ray density).", "Measured: volume 13.13 Å³/atom (diffraction)."], "notes_on_the_results": {"notes": ["Learned potentials relaxed some other structures of this formula and put them higher, and DFT didn't calculate them. The nearest is in space group C2/m, and is estimated to lie about 225 meV per atom higher.", "The relaxed crystal is itself among the listed phases, one from the Materials Project, and the Materials Project or the COD lists a sample in its space group."]}, "run_times": {"relaxation_and_ground_state": ["r²SCAN single point, 6 runs (11 atoms): from 16 s (320 k-points, light settings) to 29 s (392 k-points, spin-polarised, light settings) on 4 vCPUs (AMD EPYC), summing to 2.2 min.", "r²SCAN single point, 14 runs (spin-polarised): from 10 s to 24 s (both of those: 11 atoms, 320 k-points, light settings) on 16 vCPUs, summing to 3.8 min.", "r²SCAN relaxation, 4 runs (spin-polarised): from 13 s (11 atoms, 320 k-points, 6 steps) to 43 s (11 atoms, 320 k-points, 7 steps) on 16 vCPUs (AMD EPYC), summing to 1.8 min.", "r²SCAN single point with band energies (22 atoms, 392 k-points, bands at 88 k-points, spin-polarised): 45 s on 16 vCPUs (AMD EPYC).", "Together these used 1.8 vCPU-hours."]}}